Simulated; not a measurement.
{"formula": "Li2SmGdF8", "space_group": "I-4", "property": "band gap", "method": {"name": "HSE06, without phonons or spin–orbit coupling", "program": "our DFT code"}, "notes": ["Real 4f levels can lie within the gap, and absorb light below it.", "HSE06 with spin–orbit coupling isn't set up here for magnets.", "The remaining notes are on the crystal's structure and ground state.", "Sm is calculated as trivalent, with its 4f electrons held in the core, so their moment and levels are left out. Its PAW file is pslibrary's, regenerated with an added f projector that was set by agreement with VASP.", "Sm's empty 4f level may really lie below the conduction band, and narrow the gap.", "r²SCAN can choose the wrong magnetic order, or give one to a crystal that really has none."], "caution": "The crystal's structure or ground state is in some doubt; see the notes after the results.", "values": {"band_gap_eV": 10.03, "gap_type": "direct", "valence_top_at": "Γ", "conduction_bottom_at": "Γ", "least_direct_gap_eV": 10.03, "band_gap_with_spin_orbit_eV": null}, "structure": {"cell": {"a": 5.216, "c": 11.006}, "sites": [["Li", "2a", 0, 0, 0], ["Li", "2c", 0, 0.5, 0.25], ["Sm", "2b", 0, 0, 0.5], ["Gd", "2d", 0, 0.5, 0.75], ["F", "8g", 0.1578, 0.278, 0.9192], ["F", "8g", 0.1605, 0.7782, 0.3298]], "relaxed_in": "r²SCAN", "starting_structure": "a calculated one from the Alexandria database"}, "ground_state": {"method": "r²SCAN", "program": "our DFT code", "energy_above_hull_meV_per_atom": 9, "band_gap_eV": 6.59, "magnetic_order_without_the_4f_moments_of_Sm": "ferromagnetic", "kind_of_order_is_decided_in_this_method": false}, "notes_on_the_results": {"notes": ["Both edges belong to the majority spin.", "The remaining notes are on the crystal's structure and ground state.", "The magnetic order is undecided, since the lowest states are too close to rank with confidence."], "on_the_method": {"known_error": "In our tests on 19 halides to which it gave over 6 eV, HSE06 was 2 eV narrower than the measured gap on average."}}, "run_times": {"this_property": ["Our DFT code, HSE06 single point with band energies (12 atoms, 32 k-points, bands at 4 k-points, spin-polarised): 71 s on 16 vCPUs (Intel Xeon)."]}}